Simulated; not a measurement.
{"series": "Core levels of the products of the adsorption of the halogens on bare NiAl(110)", "what_changes": "the halogen", "about": "These values are gathered from the members' own records, and the series may have further members that aren't given here. A pair of members is compared in the methods that have both. The methods disagree on it if two put it in opposite orders, each by more than any stated margin, and it's otherwise too close to tell if one is within that margin. Signs are counted likewise. A percentage is null where the mean size is within the margin. Agreement between methods doesn't show that they're right.", "quantities": [{"quantity": "shift of the named atom's line from the free molecule's, in eV", "methods_and_checks": ["Plane-wave PAW DFT in VASP 6.6.1, as the difference of total energies with and without a core hole, corrected on a surface for the hole's periodic images. Each functional takes the same structure, which r²SCAN+rVV10 in our DFT code relaxed, mostly from a learned potential's proposal. Each element's binding energies are tied to one measured line, so the functionals' agreement on their size shows little, and it's their changes between members that test them. The runs have a frozen core, and on our test molecules r²SCAN's 2p shifts of Al, Si, P and S were on average 6 to 7% larger than all-electron PySCF's, by up to 0.6 eV, and some metals' were off by as large a share or more. A small shift whose initial- and final-state parts nearly cancel can be off by a larger one. A member with unlike atoms of an element gives the sort that its note names. Unless the quantity names an element, that atom can be of another element from one member to the next, as the one that binds comes first. Outside metals each face has its own zero, its vacuum level, so a change of binding energy between faces includes that of their potentials, and spectra wouldn't show it as it stands. Members can differ in their site and coverage, and their own records have the known errors."], "members": [{"member": "F2", "note": "1s of F, bonded to 2 Al of the surface; counted from free F2's F bonded to F; its sort is unchecked against measurements", "r²SCAN": -6.97, "RPBE": -7.17, "PBEsol": -7.05}, {"member": "Cl2", "note": "2p3/2 of Cl, bonded to Ni and 2 Al of the surface; counted from free Cl2's Cl bonded to Cl; its sort is unchecked against measurements", "r²SCAN": -4.34, "RPBE": -4.44, "PBEsol": -4.28}, {"member": "Br2", "note": "3d5/2 of Br, bonded to Al and 2 Ni of the surface; counted from free Br2's Br bonded to Br; its sort is unchecked against measurements", "r²SCAN": -3.38, "RPBE": -3.44, "PBEsol": -3.32}], "agreement": {"margin": 0.1, "all methods": {"on_each_member's_sign": {"agree": 3, "disagree": 0}, "on_each_pair's_order": {"agree": 3, "disagree": 0}}, "RPBE against r²SCAN": {"on_each_member's_sign": {"agree": 3, "disagree": 0}, "on_each_pair's_order": {"agree": 3, "disagree": 0}, "mean_difference": -0.12, "mean_absolute_difference_as_percent_of_the_mean_size": 2.5, "mean_absolute_difference_in_changes_between_members_as_percent_of_their_mean_size": 3.9}, "PBEsol against r²SCAN": {"on_each_member's_sign": {"agree": 3, "disagree": 0}, "on_each_pair's_order": {"agree": 3, "disagree": 0}, "mean_difference": 0.0133, "mean_absolute_difference_as_percent_of_the_mean_size": 1.4, "mean_absolute_difference_in_changes_between_members_as_percent_of_their_mean_size": 3.9}}}, {"quantity": "shift from the substrate's own line, of a surface atom that the species has changed, in eV", "methods_and_checks": ["Plane-wave PAW DFT in VASP 6.6.1, as the difference of total energies with and without a core hole, corrected on a surface for the hole's periodic images. Each functional takes the same structure, which r²SCAN+rVV10 in our DFT code relaxed, mostly from a learned potential's proposal. Each element's binding energies are tied to one measured line, so the functionals' agreement on their size shows little, and it's their changes between members that test them. The runs have a frozen core, and on our test molecules r²SCAN's 2p shifts of Al, Si, P and S were on average 6 to 7% larger than all-electron PySCF's, by up to 0.6 eV, and some metals' were off by as large a share or more. A small shift whose initial- and final-state parts nearly cancel can be off by a larger one. A member with unlike atoms of an element gives the sort that its note names. Unless the quantity names an element, that atom can be of another element from one member to the next, as the one that binds comes first. Outside metals each face has its own zero, its vacuum level, so a change of binding energy between faces includes that of their potentials, and spectra wouldn't show it as it stands. Members can differ in their site and coverage, and their own records have the known errors."], "members": [{"member": "F2", "note": "2p3/2 of surface Al bonded to 6 Ni and 2 Al, and to 2 F of the species; its sort is unchecked against measurements", "r²SCAN": 1.2, "RPBE": 1.14, "PBEsol": 1.1}, {"member": "Cl2", "note": "2p3/2 of surface Ni bonded to 6 Al and 4 Ni, and to Cl of the species; its sort is unchecked against measurements", "r²SCAN": -0.4, "RPBE": -0.39, "PBEsol": -0.39}, {"member": "Br2", "note": "2p3/2 of surface Ni bonded to 6 Al and 4 Ni, and to Br of the species; its sort is unchecked against measurements", "r²SCAN": -0.34, "RPBE": -0.34, "PBEsol": -0.34}], "agreement": {"margin": 0.1, "all methods": {"on_each_member's_sign": {"agree": 3, "disagree": 0}, "on_each_pair's_order": {"agree": 2, "disagree": 0, "too_close_to_tell": 1}}, "RPBE against r²SCAN": {"on_each_member's_sign": {"agree": 3, "disagree": 0}, "on_each_pair's_order": {"agree": 2, "disagree": 0, "too_close_to_tell": 1}, "mean_difference": -0.0167, "mean_absolute_difference_as_percent_of_the_mean_size": 3.6, "mean_absolute_difference_in_changes_between_members_as_percent_of_their_mean_size": 4.4}, "PBEsol against r²SCAN": {"on_each_member's_sign": {"agree": 3, "disagree": 0}, "on_each_pair's_order": {"agree": 2, "disagree": 0, "too_close_to_tell": 1}, "mean_difference": -0.03, "mean_absolute_difference_as_percent_of_the_mean_size": 5.7, "mean_absolute_difference_in_changes_between_members_as_percent_of_their_mean_size": 6.9}}}]}